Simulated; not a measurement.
{"formula": "Zr6NiRu5", "space_group": "Immm", "property": "magnetic ground state among collinear orders", "method": {"name": "r²SCAN", "program": "dft", "known_error": "On metals of V to Ni other than oxides and halides in our tests, it told rightly whether a magnet has a net moment or is an antiferromagnet in 82 of 96, made strong magnets' net moments 14% too large on average, and gave moments to 13 of 22 that have no magnetic order. Its competing phases and elements may have used any of our builds. Put on one zero, their energies agreed within 0.13 meV per atom in nine of ten, but about one magnetic run in fifty ended in another state."}, "notes": ["The moments are spins alone, and a site's is that within a sphere whose radius is about 0.4 of its atom's shortest bond.", "Plain r²SCAN's moments in the antiferromagnetic metals that we tested were about right where the measured ones are large, but 1 to 2 μB too high where those are about 2 μB or less. Plain r²SCAN also gives moments, small or large, to many metals that have no magnetic order."], "caution": "Some of these results are doubtful; see the notes after them.", "values": {"magnetic_order": "antiferromagnetic", "kind_of_order_is_decided_in_this_method": true, "net_moment_μB_per_formula_unit": 0.0, "site_moments_μB": {"Ni": [0.71, -0.71]}, "list_of_orders": [{"order": "the ground state's order (spins opposed in all of the Ni–Ni pairs at 4.60 Å, all at 6.50 Å and half at 7.97 Å)", "energy_meV_per_magnetic_atom": -15.3}, {"order": "spins opposed in none of the Ni–Ni pairs at 4.60 Å, all at 6.50 Å and half at 7.97 Å", "energy_meV_per_magnetic_atom": -13.1}, {"order": "spins opposed in none of the Ni–Ni pairs at 4.60 Å, none at 6.50 Å and all at 7.97 Å", "energy_meV_per_magnetic_atom": -0.6}, {"order": "parallel spins", "energy_meV_per_magnetic_atom": 0}]}, "structure": {"cell": {"a": 4.602, "b": 6.505, "c": 13.808}, "sites": [["Zr", "4g", 0, 0.249, 0], ["Zr", "8l", 0, 0.2507, 0.3339], ["Ni", "2b", 0, 0.5, 0.5], ["Ru", "2c", 0.5, 0.5, 0], ["Ru", "4i", 0, 0, 0.1666], ["Ru", "4j", 0.5, 0, 0.3335]], "relaxed_in": "r²SCAN", "starting_structure": "a calculated one from the Alexandria database"}, "ground_state": {"method": "r²SCAN", "program": "dft", "energy_above_hull_meV_per_atom": 40}, "notes_on_the_results": {"notes": ["By their coarse meshes of k-points, the list's energies can be several meV off.", "Spins are opposed in all of the Ni–Ni pairs at 4.60 Å and in all at 6.50 Å. The spins form alternating (110) layers, 3.8 Å apart.", "This is the lowest state found from six collinear starts. The list's distances and energies, per Ni, are from rougher runs with fewer k-points, on the structure relaxed from parallel spins. With the full k-points, and relaxed only where that promised a gain, this state lies 16.7 meV per Ni below parallel spins. Relaxing this order promised next to no gain, so its structure is the one to which the parallel start relaxed. The list leaves out further states, from +13.2 up."]}}